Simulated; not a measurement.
{"formula": "BaSrFe2O6", "space_group": "P4/mmm", "property": "magnetic moments under pressure", "method": {"name": "r²SCAN+U (U = 2.5 eV on Fe), from cells of slightly less and more volume with the shape and atoms relaxed, at 0 K", "program": "dft", "known_error": "In our tests of r²SCAN on three strongly magnetic metals, the net moment's fall with pressure was within 12% of the measured one in two of them, but three times too small in YFe₂, and in 29 crystals whose d ln m/d ln V was 1 or more, another meta-GGA found no magnetic order in half, and typically differed by a factor of two in the rest."}, "notes": ["The remaining notes are on the crystal's structure and ground state.", "r²SCAN+U can choose the wrong magnetic order, or give one to a crystal that really has none."], "caution": "The crystal's structure or ground state is in some doubt; see the notes after the results.", "structure": {"cell": {"a": 3.906, "c": 7.809}, "sites": [["Ba", "1a", 0, 0, 0], ["Sr", "1b", 0, 0, 0.5], ["Fe", "2h", 0.5, 0.5, 0.2546], ["O", "1c", 0.5, 0.5, 0], ["O", "1d", 0.5, 0.5, 0.5], ["O", "4i", 0, 0.5, 0.2595]], "relaxed_in": "r²SCAN+U (U = 2.5 eV on Fe)", "starting_structure": "a calculated one from the Alexandria database"}, "values": {"log_moment_slope_with_log_volume": 0.26, "hydrostatic_bulk_modulus_GPa": 157}, "ground_state": {"method": "r²SCAN+U", "program": "dft", "energy_above_hull_meV_per_atom": 26, "magnetic_order": "ferromagnetic"}, "notes_on_the_results": {"notes": ["With 2% less and more volume (steps of 0.02 in ln V), and the shape and atoms relaxed, in the same magnetic order, the pressure changes by +3.28 and −2.98 GPa, which is a bulk modulus of 157 GPa. Each 1% of volume changes a by 0.33% and c by 0.33%.", "The integral of the spin density's size, which is 0.86 μB per atom, changes by −0.51% when squeezed and by +0.53% when stretched, so d ln m/d ln V is 0.26. The net moment changes by 0.000 and +0.003 μB per formula unit.", "The remaining notes are on the crystal's structure and ground state.", "The Fe ions lie on a symmetry axis and, by a rough count from the net moment, may have their d level partly filled, and no run started from a Jahn–Teller distortion that alternates from ion to ion. So r²SCAN+U could have missed a gap that needs such a distortion, or an order of the orbitals or charges.", "The crystal comes out as a metal with its U, which suits insulators: a U favours moments, and an order of charges or orbitals that would open a gap can be missed."]}, "run_times": {"this_property": ["r²SCAN+U relaxation in a fixed cell, 5 runs (10 atoms, 810 k-points, spin-polarised): from 14 s (1 step) to 21 s (3 steps) on 16 vCPUs, summing to 84 s."]}}